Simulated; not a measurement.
{"formula": "NiP2", "space_group": "C2/c", "property": "relaxed structure and ground state", "method": {"name": "PBE0", "program": "dft", "in_general": "The crystal is relaxed with density functional theory in a plane-wave PAW code, using PBE0, a hybrid functional with a quarter of exact exchange, with spin. DFT starts from a learned potential's guess (PET-MAD or PET-OMat) where that lies near the starting structure, and from the starting structure too where the guess goes far. A few collinear magnetic orders are tried wherever a moment survives, and the relaxation keeps the starting symmetry unless such an order lowers it. All this is at 0 K, for perfectly ordered crystals, without zero-point energy, spin–orbit coupling, a Hubbard U or long-range dispersion forces. Here r²SCAN relaxes each crystal first and searches its magnetic orders. PBE0 then relaxes it again on a coarser k-mesh, and its energy is corrected to the usual mesh by the change that r²SCAN shows between the two. In HSE06, where we tested it, that leaves an error of about 2 meV per atom in an insulator, and up to 20 in a metal. Where both functionals give a crystal no moments and a gap of over 0.15 eV, and r²SCAN shows that the coarser mesh displaces its structure, that is corrected in the same way.", "caveats": ["Elemental Ni's magnetic order and energy are in doubt, since its d orbitals have several states. In our tests in HSE06, a ferromagnet of lower symmetry lay 0.05 eV per atom below the cubic one that was compared."]}, "notes": ["Elemental Ni's magnetic order and energy are in doubt, since its d orbitals have several states. In our tests in HSE06, a ferromagnet of lower symmetry lay 0.05 eV per atom below the cubic one that was compared."], "values": {"volume_Å3_per_atom": 14.67, "density_g_per_cm3": 4.55, "formation_energy_eV_per_atom": -0.507, "band_gap_eV": 1.79, "least_direct_gap_eV": 2.1, "magnetic_order": "none"}, "structure": {"cell": {"a": 6.468, "b": 5.568, "c": 5.595, "beta": 119.12}, "sites": [["Ni", "4c", 0.25, 0.25, 0], ["P", "8f", 0.1942, 0.1159, 0.3336]], "relaxed_in": "PBE0", "starting_structure": "a measured one from the Crystallography Open Database", "before_relaxation": {"space_group": "C2/c", "cell": {"a": 6.352, "b": 5.604, "c": 5.621, "beta": 119.62}, "sites": [["Ni", "4c", 0.25, 0.25, 0], ["P", "8f", 0.1995, 0.1153, 0.3361]]}}, "measured": ["Measured at an unlisted temperature: a = 6.352 Å, b = 5.604 Å, c = 5.621 Å and β = 119.62° (Kristallografiya 45, 974, 2000; COD 1526196). The relaxed volume is 1.2% larger. In the measured cell, the relaxed fractional coordinates put every atom within 0.03 Å of its measured place."], "notes_on_the_results": {"notes": ["Relaxed NiP₂: space group C2/c, 6 atoms in the primitive cell, 14.67 Å³ per atom, 4.55 g/cm³", "Neighbours: Ni has 4 P at 2.20 Å [NiP₄ square]. P has 2 Ni at 2.20 Å and 2 P at 2.21 and 2.22 Å. The shortest Ni–Ni distance is 3.08 Å.", "Formation energy: −0.507 eV per atom, from fcc Ni (space group Fm-3m, antiferromagnetic in the lowest state that our search found in PBE0, unlike the real metal) and black P (space group Cmce; measured enthalpies start from red P or else from white P, which lies higher).", "Magnetism: no moments. No lower state with moments came from a search in r²SCAN, or from a start with high spins in PBE0.", "r²SCAN had relaxed the crystal to 14.69 Å³ per atom.", "Band gap (PBE0): 1.79 eV, indirect, from a point near k = (0.57, 0.43, −0.55) to a point near k = (0.5, 0, −0.62). The least direct gap is 2.10 eV, at a point near k = (0.5, 0, −0.62). On this structure r²SCAN's gap is 0.48 eV, from a point near k = (0.44, 0.23, −0.41) to a point near k = (0.5, 0, −0.62), and its least direct gap is 0.53 eV. Here k is in the reciprocal axes of the conventional cell."]}, "run_times": {"this_calculation": ["r²SCAN single point, 5 runs (6 atoms): from 5 s (96 k-points, spin-polarised) to 12 s (480 k-points) on 4 vCPUs, summing to 38 s.", "r²SCAN relaxation (6 atoms, 216 k-points, 6 steps): 9 s on 4 vCPUs (AMD EPYC).", "PBE0 single point, 3 runs (6 atoms): from 7 s (100 k-points) to 31 s (100 k-points, spin-polarised) on 16 vCPUs, summing to 47 s.", "PBE0 single point (6 atoms, 100 k-points, spin-polarised): 29 s on 16 vCPUs (AMD EPYC).", "PBE0 relaxation (6 atoms, 100 k-points, 5 steps): 41 s on 16 vCPUs (Intel Xeon).", "r²SCAN single point with band energies (6 atoms, 240 k-points, bands at 398 k-points): 28 s on 16 vCPUs (Intel Xeon).", "r²SCAN single point with band energies, 3 runs (6 atoms, 240 k-points): from 6 s (bands at 30 k-points) to 8 s (bands at 75 k-points) on 4 vCPUs (Intel Xeon), summing to 21 s.", "PBE0 single point with band energies (6 atoms, 175 k-points, bands at 8 k-points): 11 s on 16 vCPUs (AMD EPYC).", "Together these used 46 vCPU-minutes."]}}